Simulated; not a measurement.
{"property": "formation energy and charge levels of a defect in a 2D semiconductor or insulator", "host": "monolayer GeS (puckered)", "formula": "GeS", "defect": "As on a site of S", "symbol": "As_S", "series": ["Atoms on a site of S, in monolayer GeS, with what is put in changing", "Monolayers with As on the site of an anion, with the host changing"], "method": "Plane-wave PAW DFT in our DFT code, on a free-standing monolayer that repeats only in its plane, with no symmetry and no vibrations. r²SCAN+rVV10 made 79 rough relaxations in a cell of 48 sites at one k-point, from different sites, remade bonds, random moves and net spins, and from the lowest neutral shapes among 120 relaxations in a learned potential. The search had no starts from the learned potential PET-MAD. In 3,051 other cases its starts gave a neutral form over 0.1 eV (4% of a typical gap) below the other first starts' in 1.0%, and such a form of another defect in 2.4%. That test covered only neutral states. r²SCAN+rVV10 relaxed the lowest few at each charge in the main cell of 100 sites at Γ, and HSE06, which has no dispersion here, relaxed the lowest few of those, and each charge's shape at the next. r²SCAN+rVV10 also tried HSE06's lowest. rev-vdW-DF2 relaxed only r²SCAN+rVV10's lowest, or failing that HSE06's. Each of these three functionals has its own lattice, which is held. Forces were brought under 0.025 eV/Å. The charges from −2 to +2 were tried. The screened hybrid is a single point on HSE06's structure. It is r²SCAN with a share of exact exchange that follows the sheet's calculated screening, from 12% at short range to 100% at long range. Spin–orbit coupling is only in the values that name it, which are single points with any moment along the normal. Each listed charge's lowest state in the main cell was tested by our DFT code's search for lower electronic states. A charged cell is corrected to a lone defect by our own form of the dielectric-slab correction (after Komsa and others, Phys. Rev. X 4, 031044), with r²SCAN+rVV10's static polarisabilities and the far atoms' potentials.", "lab_check_and_known_error": "This kind missed its lab check for levels, sites and ionisation energies, and passed it for the type of doping. The levels were measured by tunnelling in Mo and W dichalcogenides on substrates, while these sheets are free, and are themselves uncertain by 0.1 to 0.35 eV. With spin–orbit shifts added, HSE06's one-electron levels missed 21 measured depths by 0.30 eV on average (14% of the gap, against a mark of 10%), mostly by being shallower, and ordered 87% of clearly different pairs rightly. Its charge transition levels missed 12 by 0.29 eV (15%), the screened hybrid's by 0.27 (14%), and both ordered only 55% rightly. HSE06 had the measured type of doping in 24 of 26 cases, and the site, shape or spin in 10 of 14, some of them measured on thicker crystals, and two hosts' ionisation energies missed by 3% on average. Before doubtful measurements were set aside those were 25 of 29, 10 of 15 and, for three hosts, 6%. No formation energy was checked against a measurement. In r²SCAN+rVV10, and mostly in Mo and W dichalcogenides, a cell about twice as large moved formation energies and levels by 0.02 eV on average (under 1% of the mean energy or gap), though a shallow carrier's can move by 0.2. In that functional VASP repeated 49 formation energies to 0.02 eV on average (0.7% of their mean size), and 99 levels to under 0.01 eV (0.3% of the gap). In 59 cases from across this kind, a search with three times the starts found an HSE06 state that was over 0.1 eV lower (4% of a typical gap) at 10 of 195 charges, by up to 0.85 eV, though at none in a Mo or W dichalcogenide.", "definitions": "A defect counts as named while its guests stay near their sites and no other atom leaves its own by most of a bond. Other defects of the same atoms, such as swaps, weren't searched in full. Charge transition levels are thermodynamic, between the lowest shapes and spins found at each charge, and include the weakly screened energy of charging a sheet in vacuum. Of the band gaps, only the screened hybrid's and G₀W₀'s have that energy too, so a level just beyond another method's edge (a negative depth) can be inside a free sheet's gap. The screened hybrid's depths can be a few tenths of an eV too large, as its gap is mostly wider than G₀W₀'s and lacks spin–orbit coupling. A substrate or a dielectric would narrow the gap, and make donors and acceptors shallower. A carrier spreads over the cell if its mean weight on the outer half of the atoms is over 60% of that on all. A charge that is only such a carrier isn't counted, and a method that doesn't hold a charge has no value for its levels. A defect that is positive at mid-gap acts as a donor, and one that is negative as an acceptor, while a neutral one may still be a deep trap. There two charges are given where a level lies within 0.1 eV, and a neutral defect's spread carrier counts as given up. The screening length is 2π times the in-plane polarisability. One-electron levels are Kohn–Sham eigenvalues above that method's valence band, aligned by the far atoms with no charge correction. They're among the ten bands on either side of the last filled one, less those that spread over the cell. Without spin or spin–orbit coupling each holds two electrons. HSE06's solid reservoirs have r²SCAN+rVV10's cells, which are scaled to its own minimum unless they hold layers, chains or molecules. In a limit that is rich in one of the host's elements, the monolayer sets the other's, and no further compound is considered. A method in which the monolayer is unstable against its elements has no such limits. Heights count from the bent sheet, and nearest atoms are in Å from the defect's middle, with z along the normal. Moments are Hirshfeld's. A small v is a vacancy.", "notes": ["As_S(+1) is counted, in r²SCAN+rVV10 and the runs that start from it, with another shape. There: One As lies 0.15 Å inwards and 0.27 Å sideways from a site of S, with 3 Ge at 2.51 and 2.55 (×2) Å. The sheet bends by 0.5 Å across the cell.", "In r²SCAN+rVV10 the level to the charge +2 lies well inside the valence band, and isn't listed.", "At the charge -2, r²SCAN+rVV10 didn't hold a further electron at the defect."], "host_values": {"lattice_constants_Å": {"HSE06": [3.543, 4.653], "r²SCAN+rVV10": [3.533, 4.606], "rev-vdW-DF2": [3.67, 4.376]}, "bonds_in_HSE06_Å": {"Ge–S": [2.4, 2.41]}, "band_gap_eV": {"HSE06": 2.46, "screened hybrid": 3.46, "r²SCAN+rVV10": 1.98, "rev-vdW-DF2": 1.65, "r²SCAN+rVV10 with spin–orbit coupling": 1.96, "G₀W₀ from r²SCAN, on HSE06's structure": 3.44}, "valence_band_from_the_vacuum_eV": {"HSE06": -5.59, "screened hybrid": -6.14, "r²SCAN+rVV10": -5.34, "rev-vdW-DF2": -5.16, "r²SCAN+rVV10 with spin–orbit coupling": -5.34}, "static_screening_length_in_r²SCAN+rVV10_Å": 34.8, "carriers_trapped_by_the_perfect_sheet": {"about": "In the same cells and methods, the sheet with no defect was searched for a pair of holes or of electrons that traps itself, from joined atoms and broken bonds, and in HSE06 for a single carrier, from a few distortions. A positive depth means that they are lower trapped than in the band, and a negative one that the state is metastable. No barrier to trapping was calculated, and none of this was checked against a measurement.", "states": [{"carriers": "an electron", "structure_in_HSE06": "No bond is made or broken. The sheet bends by 0.1 Å across the cell. The largest moment is 0.28 μB, on Ge.", "transition": "(0/-1)", "below_the_conduction_band_eV": {"HSE06": -0.33, "screened hybrid": 0.19}}, {"carriers": "two electrons", "structure_in_HSE06": "One S lies 0.87 Å outwards and 0.64 Å sideways from a site of S, with 2 Ge at 2.31 Å. From it, that site's other neighbours are 1 Ge at 3.06 Å. Of the host's atoms, these have drawn apart: Ge–S from 2.41 to 3.12 Å and Ge–S from 2.41 to 3.13 Å. The sheet bends by 0.4 Å across the cell.", "transition": "(0/-2)", "below_the_conduction_band_eV": {"HSE06": -0.29, "screened hybrid": 0.2, "r²SCAN+rVV10": -0.5}}, {"carriers": "a hole", "structure_in_HSE06": "No bond is made or broken. The sheet bends by 0.2 Å across the cell. The largest moment is 0.40 μB, on Ge.", "transition": "(+1/0)", "above_the_valence_band_eV": {"HSE06": -0.45, "screened hybrid": 0.01}}, {"carriers": "two holes", "structure_in_HSE06": "One S lies 0.40 Å outwards and 1.13 Å sideways from a site of S, with 3 Ge at 2.27, 2.50 and 2.58 Å. From it, that site's other neighbours are 1 Ge at 4.03 Å. The sheet bends by 0.5 Å across the cell.", "transition": "(+2/0)", "above_the_valence_band_eV": {"HSE06": -0.61, "screened hybrid": -0.24, "r²SCAN+rVV10": -0.97}}]}, "formation_energy_eV_per_formula_unit": {"HSE06": -0.44, "r²SCAN+rVV10": -0.32, "rev-vdW-DF2": -0.46}}, "formation_energy_when_neutral_eV": {"from solid As (R-3m) and α-S": {"HSE06": 1.72, "r²SCAN+rVV10": 1.73, "rev-vdW-DF2": 1.7}, "on the two limits": "They are lower bounds, since a guest's own compounds with the host's elements may form first, which can raise them by several eV.", "Ge-rich, with As from solid As (R-3m)": {"HSE06": 1.28, "r²SCAN+rVV10": 1.41, "rev-vdW-DF2": 1.24}, "S-rich, with As from solid As (R-3m)": {"HSE06": 1.72, "r²SCAN+rVV10": 1.73, "rev-vdW-DF2": 1.7}}, "charge_with_the_Fermi_level_at_mid_gap": {"HSE06": "-1", "screened hybrid": "-1", "r²SCAN+rVV10": "-1", "rev-vdW-DF2": "0 or -1"}, "charges_stable_within_the_gap": {"HSE06": [1, 0, -1], "screened hybrid": [1, 0, -1]}, "charge_transition_levels": [{"transition": "(+1/0)", "caution": "Some of these results are doubtful; see the notes after them.", "from_the_vacuum_eV": {"HSE06": -5.4, "screened hybrid": -5.61, "r²SCAN+rVV10": -5.43, "rev-vdW-DF2": -5.18, "r²SCAN+rVV10 with spin–orbit coupling": -5.43}, "above_the_valence_band_eV": {"HSE06": 0.19, "screened hybrid": 0.53, "r²SCAN+rVV10": -0.09, "rev-vdW-DF2": -0.02, "r²SCAN+rVV10 with spin–orbit coupling": -0.09}, "below_the_conduction_band_eV": {"HSE06": 2.26, "screened hybrid": 2.93, "r²SCAN+rVV10": 2.07, "rev-vdW-DF2": 1.68, "r²SCAN+rVV10 with spin–orbit coupling": 2.05}, "notes_on_the_results": {"caution": ["At the charge +1, r²SCAN+rVV10 has another shape or spin than HSE06, and rev-vdW-DF2 starts from that."]}}, {"transition": "(0/-1)", "from_the_vacuum_eV": {"HSE06": -4.47, "screened hybrid": -4.53, "r²SCAN+rVV10": -4.46, "rev-vdW-DF2": -4.43, "r²SCAN+rVV10 with spin–orbit coupling": -4.46}, "above_the_valence_band_eV": {"HSE06": 1.12, "screened hybrid": 1.61, "r²SCAN+rVV10": 0.88, "rev-vdW-DF2": 0.73, "r²SCAN+rVV10 with spin–orbit coupling": 0.88}, "below_the_conduction_band_eV": {"HSE06": 1.34, "screened hybrid": 1.85, "r²SCAN+rVV10": 1.1, "rev-vdW-DF2": 0.93, "r²SCAN+rVV10 with spin–orbit coupling": 1.08}}], "agreement_of_the_methods": "HSE06, r²SCAN+rVV10 and rev-vdW-DF2 agree on the sign of the formation energy from the elements, and span 0.03 eV, or 2% of the largest. HSE06, screened hybrid, r²SCAN+rVV10 and rev-vdW-DF2 agree on its charge at mid-gap, though a level lies close to there. From the vacuum, the 4 functionals' (+1/0) levels span 0.43 eV, or 18% of HSE06's gap. From the vacuum, the 4 functionals' (0/-1) levels span 0.10 eV, or 4% of HSE06's gap.", "states": [{"charge": 1, "method": "HSE06", "net_spin_μB": 0, "structure": "One As lies 0.51 Å inwards and 0.34 Å sideways from a site of S, with 1 S at 2.30 Å and 3 Ge at 2.51, 2.56 and 2.58 Å. Of the host's atoms, these have drawn apart: Ge–S from 2.41 to 3.38 Å. The sheet bends by 0.4 Å across the cell.", "Bader_charges_e": ["As -0.19"], "one_electron_levels_in_the_gap_eV": {"HSE06": ["1.84: empty, 61% on Ge, 30% on S, 8% on As"], "r²SCAN+rVV10 with spin–orbit coupling": ["0.43 (×2): empty"]}, "charge_correction_eV": 0.65, "nearest_atoms": ["As 0.00 0.00 0.41", "S -1.24 1.65 -0.62", "Ge -1.89 1.08 1.65", "Ge 1.99 1.44 1.13", "Ge 0.04 -1.28 -1.83", "S 1.99 2.29 -1.10", "Ge 1.80 -3.34 1.01", "S 3.59 -0.32 0.76", "Ge -1.68 -3.35 1.04", "S -3.60 -0.39 0.95", "S -1.78 -2.72 -1.28", "S 1.85 -2.72 -1.31"], "next_states_found": [{"higher_by_eV": {"HSE06": 0.02}, "net_spin_μB": 0, "structure": "One As lies 0.16 Å inwards and 0.47 Å sideways from a site of S, with 4 Ge at 2.53, 2.56, 2.62 and 2.65 Å. The sheet bends by 0.6 Å across the cell."}, {"higher_by_eV": {"HSE06": 0.09}, "net_spin_μB": 0, "structure": "One As lies 0.19 Å inwards and 0.30 Å sideways from a site of S, with 3 Ge at 2.52 and 2.57 (×2) Å. The sheet bends by 0.5 Å across the cell."}]}, {"charge": 0, "method": "HSE06", "net_spin_μB": 1, "structure": "One As lies 0.13 Å sideways from a site of S, with 3 Ge at 2.48 and 2.53 (×2) Å. The sheet bends by 0.2 Å across the cell.", "largest_moments_μB": ["As 0.45", "Ge 0.16", "Ge 0.05", "Ge 0.05"], "Bader_charges_e": ["As -0.51"], "one_electron_levels_in_the_gap_eV": {"HSE06": ["0.13: up, filled, 44% on S, 39% on Ge, 17% on As", "1.09: down, empty, 41% on Ge, 38% on As, 22% on S"], "r²SCAN+rVV10 with spin–orbit coupling": ["0.13: filled", "0.65: empty"]}, "nearest_atoms": ["As 0.00 0.00 0.90", "Ge 1.88 1.62 1.39", "Ge -1.88 1.62 1.39", "Ge 0.00 -0.71 -1.48", "Ge 1.76 -2.80 1.04", "Ge -1.76 -2.80 1.04", "S 1.77 2.45 -0.88", "S -1.77 2.45 -0.88", "S 1.81 -2.24 -1.28", "S -1.81 -2.24 -1.28", "S 3.61 0.02 0.88", "S -3.61 0.03 0.88"], "next_states_found": [{"higher_by_eV": {"HSE06": 0.11}, "net_spin_μB": 1, "structure": "One As lies 0.37 Å outwards and 0.14 Å sideways from a site of S, with 3 Ge at 2.42, 2.53 and 2.57 Å."}]}, {"charge": -1, "method": "HSE06", "net_spin_μB": 0, "structure": "One As lies 0.26 Å outwards and 0.25 Å sideways from a site of S, with 3 Ge at 2.50 Å.", "Bader_charges_e": ["As -0.69"], "one_electron_levels_in_the_gap_eV": {"HSE06": ["0.02: filled, 49% on Ge, 31% on S, 20% on As", "0.32: filled, 48% on Ge, 32% on S, 19% on As", "0.48: filled, 41% on Ge, 31% on As, 28% on S"], "r²SCAN+rVV10 with spin–orbit coupling": ["0.29 (×2): filled", "0.44 (×2): filled"]}, "charge_correction_eV": 0.67, "nearest_atoms": ["As 0.00 0.00 1.31", "Ge 0.00 -0.44 -1.14", "Ge 1.81 1.72 1.45", "Ge -1.81 1.72 1.45", "Ge 1.79 -2.72 1.26", "Ge -1.79 -2.73 1.26", "S -1.78 2.53 -0.87", "S 1.78 2.53 -0.87", "S -3.60 0.15 1.01", "S 3.60 0.15 1.01", "S 1.80 -2.12 -1.04", "S -1.80 -2.13 -1.04"]}], "lowest_neutral_shapes_of_the_search": [{"method": "r²SCAN+rVV10, roughly, in the small cell", "above_the_lowest_eV": 0.0, "net_spin_μB": 1, "structure": "One As lies 0.08 Å sideways from a site of S, with 3 Ge at 2.47 and 2.52 (×2) Å."}, {"method": "r²SCAN+rVV10, roughly, in the small cell", "above_the_lowest_eV": 0.08, "net_spin_μB": 1, "structure": "One As lies 0.39 Å outwards and 0.12 Å sideways from a site of S, with 3 Ge at 2.41, 2.52 and 2.58 Å."}, {"method": "r²SCAN+rVV10, roughly, in the small cell", "above_the_lowest_eV": 0.64, "net_spin_μB": 1, "structure": "One Ge lies 0.70 Å inwards and 1.32 Å sideways from a site of S, with 2 S at 2.33 Å, 1 As at 2.35 Å and 1 Ge at 2.61 Å. From it, that site's other neighbours are 1 Ge at 3.71 Å. One As lies 1.26 Å outwards and 0.40 Å sideways from a site of S, with 2 Ge at 2.35 and 2.50 Å. A site of Ge is empty, and around it S–S is 3.54 Å, against 3.53 Å in the perfect sheet. Those two sites are 2.40 Å apart. The sheet bends by 0.3 Å across the cell."}], "run_times": ["r²SCAN+rVV10 single point in our DFT code (48 atoms): 17 s on 4 vCPUs (AMD EPYC).", "r²SCAN+rVV10 rough relaxations of the search, up to eight in turn, in our DFT code, 19 runs (48 atoms): 55 to 2,114 s each on 4 vCPUs (AMD EPYC 9755).", "relaxations with a learned potential, and not DFT (48 atoms): 6 s on one shared H100.", "r²SCAN+rVV10 single point in our DFT code, 5 runs (100 atoms): 32 to 135 s each on 16 vCPUs (AMD EPYC, AMD EPYC 9755, Intel Xeon).", "r²SCAN+rVV10 relaxation in our DFT code, 12 runs (100 atoms): 101 to 461 s each on 16 vCPUs (AMD EPYC 9755, Intel Xeon 6975P-C).", "HSE06 single point in our DFT code (100 atoms): 12 s on one H200.", "HSE06 relaxation in our DFT code, 11 runs (100 atoms): 14 to 34 s each on one H100.", "HSE06 search for a lower electronic state in our DFT code, 4 runs (100 atoms): 27 to 36 s each on one H100.", "r²SCAN+rVV10 search for a lower electronic state in our DFT code, 3 runs (100 atoms): 184 to 242 s each on 16 vCPUs (AMD EPYC 9755).", "screened hybrid single point in our DFT code (100 atoms): 23 s on one H200.", "screened hybrid single point with a search for a lower electronic state in our DFT code, 3 runs (100 atoms): 36 to 75 s each on one H100.", "rev-vdW-DF2 single point in our DFT code (100 atoms): 49 s on 16 vCPUs (Intel Xeon).", "rev-vdW-DF2 relaxation with a search for a lower electronic state in our DFT code, 3 runs (100 atoms): 93 to 232 s each on 16 vCPUs (AMD EPYC 9755, Intel Xeon 6975P-C).", "r²SCAN+rVV10 spin–orbit single point in our DFT code (100 atoms): 9 s on one H200.", "r²SCAN+rVV10 spin–orbit single point with a search for a lower electronic state in our DFT code, 3 runs (100 atoms): 14 to 26 s each on one H100."]}